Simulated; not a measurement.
{"material": "amorphous SiO₂/largely crystalline HfO₂ with an oxide layer of 50% Dy and 50% Ra", "family": "dipole layers between amorphous silica and largely crystalline hafnia", "design": {"dopant": "Dy", "codopant": "Ra", "share": 50}, "added_cations_1e14_per_cm2": {"Dy": 3.63, "Ra": 3.63}, "method": "Learned potentials made this structure. NEP89 quenched the two films, and PET-MAD relaxed them, and then, with every mass set to 25 u, melted the middle of the stack at 5000 K, held it at 3200 K for 4.5 ps, cooled it to 1400 K in 9 ps and then to 100 K, and relaxed it. r²SCAN in our DFT code at 500 eV (PAW, Γ point, dipole correction) then relaxed it for up to 12 steps, towards 0.12 eV/Å. Atoms tagged 0 stayed where the potentials put them, and those tagged 2 moved as one body. The undoped stacks' and crystalline oxides' values were calculated beforehand in our DFT code, with the same PAW files. A threshold shift is the vacuum step of a blank, which is the same stack with a layer of HfO₂, less this stack's. The learned potential is poor for open 4f shells, so it melted Y in place of Dy, and only the DFT relaxation tells the two apart. There Dy is trivalent, with its 4f electrons held in the core, so their levels are left out of the gap.", "check_against_measurements": "This method missed its check: for six elements, differences between mean shifts were 0.32 V off, where 0.25 was allowed and predicting no change gives 0.44. That supports a large change's direction, and not its size. The other quantities are unchecked. Measured with Dy alone, in other stacks: about −0.25 V from a 1 nm cap, of which an unknown share reached the interface (Van Elshocht et al., Journal of Vacuum Science and Technology B 27, 209, 2009). No measured shift was compared for Ra.", "limits": "There is no silicon channel, gate metal or fixed charge, and the layer was put at the interface by hand. The potentials have no explicit long-range electrostatics. PET-MAD's energies favour large dipoles more than r²SCAN's do, so it probably exaggerates differences between layers. The slab's free faces can set its gap. The melt's height is fixed by an assumed volume for each oxide, which the added thickness mostly repeats.", "note": "This is one small glass. Its step scatters from glass to glass by 0.6 to 1.2 V, depending on the layer, so only the mean of many is a prediction. A state's shares are as our DFT code divides it among the atoms, and another division would give other shares.", "caution": "Some of these results are doubtful; see the notes after them.", "zero_of_the_shifts": "The blank only adds HfO₂ to HfO₂, which should shift nothing, yet its vacuum step lies 0.26 ± 0.05 V from that of the stack with no layer, for an unknown cause. So the zero of these shifts is unsure by about that much, and those from the blank were mostly more negative than the measured ones.", "threshold_shift_of_all_cells_V": {"mean": -0.805, "standard_error": 0.084, "cells": 126, "mean_from_the_stack_with_no_layer": -0.534}, "r2SCAN": {"vacuum_step_hafnia_less_silica_eV": -0.208, "slab_gap_eV": 3.605, "highest_filled_state_shares": {"O": 0.94, "Si": 0.0, "Hf": 0.04, "Dy": 0.0, "Ra": 0.02}, "lowest_empty_state_shares": {"O": 0.67, "Si": 0.27, "Hf": 0.02, "Dy": 0.03, "Ra": 0.01}, "threshold_shift_V": -1.583, "largest_force_left_eV_per_angstrom": 0.111, "dopants": {"Dy": {"effective_coordination_number": 5.51, "oxygen_bond_angstrom": 2.254, "share_of_its_oxygens_on_Si": 0.61, "share_of_its_oxygens_on_Hf": 0.39}, "Ra": {"effective_coordination_number": 5.9, "oxygen_bond_angstrom": 2.811, "share_of_its_oxygens_on_Si": 0.23, "share_of_its_oxygens_on_Hf": 0.86}}, "Si_O_Si_bridges": 41, "oxygens_on_one_Si": 14, "O_O_bonds": 0}, "structure_from_the_learned_potentials": {"cell_angstrom": [10.5, 10.5, 30.0], "elements": "O O Si O Si O Si O O O O Si O Si O O Si O O O O O O Si O O O O Si O O O Si Si Si O O Si O O Si O Si O O Si Si O O Si O Si Si O Si Si O O O O O O O O O O O Si O O Si Si Hf O O Hf O Hf Hf O O O O O O Hf O Hf O O O O O Hf Hf O Hf Hf O O Hf Hf O O Hf Hf Hf O O Hf O Hf O O O O O O Hf Hf O O O Hf O Hf O O O O O O O O O O O O Hf O O O Hf Hf Dy O Ra O Ra O O O O Dy O Dy Dy Ra Ra O O O", "tags": "111000110001001010101111110011110111101001001100010100001011100110110101222222112212222211212222122111211211212111222212121211211121111121121121111111111111111111", "positions_angstrom": [[0.826, 1.041, 14.027], [0.11, 4.672, 10.801], [0.014, 5.545, 12.219], [10.055, 2.446, 9.196], [4.059, 4.326, 6.246], [10.076, 6.903, 8.038], [2.926, 9.449, 11.485], [8.778, 5.278, 16.256], [9.13, 8.247, 6.159], [6.52, 6.773, 8.001], [8.006, 0.011, 6.091], [4.307, 7.006, 10.701], [5.602, 4.932, 6.18], [1.937, 6.441, 5.938], [0.564, 7.799, 9.976], [5.473, 0.71, 6.829], [5.883, 5.492, 12.524], [7.048, 4.171, 8.233], [4.688, 6.603, 12.227], [9.766, 10.467, 7.944], [8.996, 0.541, 10.463], [5.559, 7.816, 10.067], [3.14, 8.132, 10.592], [3.346, 1.416, 9.709], [5.274, 3.543, 9.732], [9.351, 6.597, 11.73], [3.003, 5.303, 5.4], [2.064, 6.485, 7.563], [8.294, 10.29, 11.756], [2.959, 2.589, 14.347], [2.906, 2.982, 9.955], [6.555, 5.281, 11.017], [3.913, 1.186, 6.673], [9.566, 7.785, 10.68], [6.794, 4.11, 9.874], [4.299, 9.898, 12.184], [1.217, 6.324, 12.889], [9.46, 9.825, 6.454], [3.719, 5.673, 9.984], [7.665, 1.368, 8.286], [1.809, 9.397, 6.196], [8.243, 7.882, 9.764], [6.841, 5.403, 7.178], [6.835, 9.361, 8.205], [9.438, 9.083, 11.713], [9.76, 3.298, 10.582], [6.793, 7.977, 9.06], [0.389, 10.054, 5.67], [3.007, 0.001, 5.963], [3.696, 10.08, 15.777], [3.948, 2.685, 5.954], [3.84, 4.2, 9.317], [1.074, 7.456, 8.399], [0.328, 6.162, 5.633], [9.141, 1.09, 8.96], [9.542, 6.713, 6.511], [6.776, 9.985, 11.395], [3.537, 4.511, 7.727], [4.826, 0.949, 10.202], [8.558, 2.277, 15.914], [8.112, 3.401, 10.526], [3.166, 1.264, 8.118], [1.465, 8.93, 7.758], [9.666, 4.726, 13.409], [5.203, 4.214, 13.235], [2.218, 7.992, 5.434], [1.733, 9.279, 12.516], [1.77, 1.823, 15.116], [8.254, 5.712, 6.398], [2.382, 0.332, 10.581], [6.946, 0.243, 7.335], [5.44, 0.408, 11.625], [9.828, 8.85, 24.162], [2.825, 2.353, 22.594], [8.074, 4.757, 24.589], [8.077, 0.942, 23.074], [9.823, 2.355, 22.591], [4.576, 0.942, 23.077], [4.913, 2.435, 14.225], [9.345, 7.883, 14.631], [2.825, 7.6, 22.577], [1.076, 9.994, 24.594], [2.39, 0.674, 16.169], [8.08, 9.999, 24.595], [9.827, 5.073, 22.774], [6.327, 8.851, 24.166], [6.325, 10.327, 22.785], [1.078, 6.188, 23.057], [4.718, 1.098, 20.926], [5.62, 5.499, 17.194], [4.573, 9.998, 24.6], [9.55, 7.117, 18.771], [9.832, 7.601, 22.575], [2.827, 3.606, 24.175], [6.326, 3.609, 24.17], [8.074, 2.313, 24.546], [4.951, 10.325, 19.032], [9.825, 3.607, 24.173], [9.828, 10.327, 22.779], [1.202, 8.964, 19.409], [6.33, 2.436, 20.406], [8.623, 6.12, 14.551], [4.578, 2.311, 24.55], [6.513, 4.061, 19.407], [9.868, 5.616, 20.051], [1.077, 0.942, 23.073], [10.035, 2.206, 20.393], [4.249, 8.914, 20.221], [1.076, 7.552, 24.533], [0.799, 7.23, 17.671], [1.077, 4.751, 24.591], [2.57, 4.931, 19.341], [1.116, 6.266, 20.882], [9.228, 3.772, 19.489], [6.326, 5.074, 22.769], [8.079, 7.558, 24.528], [6.322, 2.353, 22.59], [2.828, 5.071, 22.777], [2.689, 7.808, 20.446], [8.077, 6.191, 23.055], [0.665, 5.187, 18.356], [4.578, 4.755, 24.591], [1.349, 3.417, 20.219], [2.826, 8.849, 24.165], [8.114, 1.419, 20.832], [1.25, 10.477, 18.099], [1.072, 2.308, 24.547], [3.884, 6.144, 20.603], [3.259, 4.267, 17.6], [5.872, 1.657, 18.598], [6.328, 7.604, 22.576], [2.94, 0.795, 18.888], [8.229, 6.263, 20.958], [1.056, 0.961, 20.998], [0.744, 2.863, 15.78], [0.567, 9.124, 16.809], [4.58, 7.558, 24.528], [3.072, 8.782, 15.098], [5.189, 3.714, 17.792], [2.826, 10.326, 22.781], [4.769, 0.447, 14.939], [4.396, 9.691, 17.194], [4.577, 6.19, 23.056], [2.838, 1.997, 20.497], [9.558, 2.513, 14.089], [5.555, 2.88, 15.998], [8.881, 9.052, 20.337], [6.866, 6.151, 13.617], [7.286, 0.149, 16.331], [8.714, 0.583, 13.068], [2.608, 6.932, 18.548], [5.821, 1.57, 12.63], [10.252, 2.475, 11.871], [0.998, 8.121, 14.412], [4.041, 3.463, 19.877], [9.734, 3.654, 17.226], [0.464, 0.456, 11.969], [3.817, 6.052, 15.434], [6.188, 6.778, 19.281], [10.251, 1.204, 18.605], [1.258, 6.585, 15.891], [6.742, 9.515, 18.825]]}, "structure_after_r2SCAN": {"cell_angstrom": [10.5, 10.5, 30.0], "elements": "O O Si O Si O Si O O O O Si O Si O O Si O O O O O O Si O O O O Si O O O Si Si Si O O Si O O Si O Si O O Si Si O O Si O Si Si O Si Si O O O O O O O O O O O Si O O Si Si Hf O O Hf O Hf Hf O O O O O O Hf O Hf O O O O O Hf Hf O Hf Hf O O Hf Hf O O Hf Hf Hf O O Hf O Hf O O O O O O Hf Hf O O O Hf O Hf O O O O O O O O O O O O Hf O O O Hf Hf Dy O Ra O Ra O O O O Dy O Dy Dy Ra Ra O O O", "tags": "111000110001001010101111110011110111101001001100010100001011100110110101222222112212222211212222122111211211212111222212121211211121111121121121111111111111111111", "positions_angstrom": [[0.77, 0.944, 13.974], [0.127, 4.66, 10.758], [0.02, 5.535, 12.18], [10.055, 2.446, 9.196], [4.059, 4.326, 6.246], [10.076, 6.903, 8.038], [2.92, 9.42, 11.442], [8.811, 5.116, 16.148], [9.13, 8.247, 6.159], [6.52, 6.773, 8.001], [8.006, 0.011, 6.091], [4.303, 7.0, 10.684], [5.602, 4.932, 6.18], [1.937, 6.441, 5.938], [0.565, 7.792, 9.963], [5.473, 0.71, 6.829], [5.858, 5.457, 12.473], [7.048, 4.171, 8.233], [4.695, 6.612, 12.204], [9.766, 10.467, 7.944], [8.993, 0.511, 10.443], [5.55, 7.813, 10.044], [3.129, 8.114, 10.523], [3.359, 1.398, 9.703], [5.28, 3.507, 9.706], [9.323, 6.548, 11.671], [3.003, 5.303, 5.4], [2.064, 6.485, 7.563], [8.293, 10.246, 11.731], [2.92, 2.51, 14.167], [2.92, 2.961, 9.963], [6.542, 5.289, 10.96], [3.913, 1.186, 6.673], [9.563, 7.759, 10.664], [6.793, 4.092, 9.868], [4.315, 9.856, 12.1], [1.2, 6.359, 12.818], [9.46, 9.825, 6.454], [3.736, 5.656, 9.969], [7.665, 1.368, 8.286], [1.809, 9.397, 6.196], [8.251, 7.884, 9.734], [6.841, 5.403, 7.178], [6.835, 9.361, 8.205], [9.449, 9.051, 11.696], [9.764, 3.296, 10.579], [6.793, 7.977, 9.06], [0.389, 10.054, 5.67], [3.007, 0.001, 5.963], [3.711, 10.004, 15.583], [3.948, 2.685, 5.954], [3.846, 4.181, 9.321], [1.074, 7.456, 8.399], [0.328, 6.162, 5.633], [9.141, 1.09, 8.96], [9.542, 6.713, 6.511], [6.791, 9.91, 11.33], [3.537, 4.511, 7.727], [4.846, 0.884, 10.11], [8.576, 2.152, 15.86], [8.113, 3.392, 10.515], [3.166, 1.264, 8.118], [1.465, 8.93, 7.758], [9.684, 4.691, 13.345], [5.124, 4.162, 13.069], [2.218, 7.992, 5.434], [1.726, 9.252, 12.456], [1.771, 1.75, 14.997], [8.254, 5.712, 6.398], [2.389, 0.322, 10.552], [6.946, 0.243, 7.335], [5.463, 0.348, 11.535], [9.869, 8.744, 23.965], [2.866, 2.246, 22.397], [8.114, 4.65, 24.392], [8.118, 0.836, 22.877], [9.864, 2.248, 22.394], [4.616, 0.836, 22.88], [4.882, 2.351, 14.058], [9.235, 7.859, 14.6], [2.866, 7.494, 22.38], [1.117, 9.888, 24.397], [2.418, 0.6, 16.016], [8.12, 9.892, 24.398], [9.868, 4.967, 22.578], [6.368, 8.745, 23.969], [6.366, 10.221, 22.588], [1.119, 6.082, 22.86], [4.759, 0.975, 20.731], [5.592, 5.413, 17.003], [4.614, 9.892, 24.403], [9.557, 7.005, 18.601], [9.872, 7.494, 22.378], [2.868, 3.5, 23.978], [6.367, 3.503, 23.973], [8.115, 2.206, 24.349], [5.012, 10.222, 18.824], [9.866, 3.5, 23.976], [9.869, 10.221, 22.582], [1.243, 8.821, 19.191], [6.363, 2.348, 20.195], [8.622, 6.057, 14.511], [4.619, 2.204, 24.354], [6.555, 3.967, 19.202], [9.893, 5.524, 19.898], [1.118, 0.835, 22.876], [10.068, 2.07, 20.222], [4.295, 8.789, 19.99], [1.117, 7.446, 24.336], [0.8, 7.125, 17.54], [1.118, 4.644, 24.394], [2.605, 4.788, 19.132], [1.157, 6.15, 20.697], [9.264, 3.662, 19.382], [6.367, 4.968, 22.572], [8.12, 7.452, 24.331], [6.363, 2.247, 22.393], [2.869, 4.964, 22.58], [2.76, 7.667, 20.235], [8.118, 6.085, 22.858], [0.685, 5.078, 18.196], [4.619, 4.649, 24.394], [1.393, 3.278, 20.02], [2.867, 8.743, 23.968], [8.151, 1.296, 20.648], [1.273, 10.368, 17.938], [1.113, 2.201, 24.35], [3.917, 6.01, 20.413], [3.27, 4.092, 17.398], [5.92, 1.557, 18.403], [6.369, 7.497, 22.379], [2.961, 0.676, 18.694], [8.26, 6.147, 20.792], [1.099, 0.831, 20.806], [0.755, 2.794, 15.669], [0.627, 9.032, 16.608], [4.621, 7.451, 24.331], [3.063, 8.697, 14.946], [5.236, 3.628, 17.586], [2.867, 10.219, 22.584], [4.735, 0.37, 14.687], [4.472, 9.655, 16.968], [4.618, 6.083, 22.859], [2.885, 1.873, 20.301], [9.548, 2.484, 14.066], [5.592, 2.818, 15.764], [8.923, 9.002, 20.164], [6.858, 6.037, 13.58], [7.319, -0.045, 16.109], [8.695, 0.555, 13.03], [2.641, 6.783, 18.339], [5.879, 1.553, 12.465], [10.259, 2.455, 11.841], [0.924, 8.16, 14.398], [4.087, 3.34, 19.688], [9.746, 3.501, 17.156], [0.453, 0.428, 11.933], [3.675, 5.861, 15.243], [6.231, 6.7, 19.146], [10.275, 1.091, 18.426], [1.132, 6.505, 15.727], [6.771, 9.406, 18.615]]}, "notes_on_the_results": {"known_limit": "Where our DFT code holds a lanthanide's 4f shell in the core, it uses pslibrary's PAW files with an added f projector. That projector was set by agreement with VASP, so a repeat in VASP isn't wholly independent. "}, "run_times": ["melt and quench of 2 cells with the learned potential PET-MAD, 64 runs (162 atoms): 3,016 to 5,166 s each on 4 vCPUs (AMD EPYC, Intel Xeon).", "r²SCAN relaxation in our DFT code, 126 runs (162 atoms): 286 to 3,027 s each on 16 vCPUs (AMD EPYC, Intel Xeon).", "HSE06 single point in our DFT code, 4 runs (162 atoms): 567 to 840 s each on 16 vCPUs (AMD EPYC)."]}